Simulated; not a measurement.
{"formula": "ScHf2NiIr2Al3", "space_group": "Amm2", "property": "relaxed structure and formation energy", "method": {"name": "r²SCAN", "program": "dft", "known_error": "On alloys and other crystals with few anions or none in our tests, it missed measured formation enthalpies by 0.05 eV per atom and volumes by 1.5% on average. Its competing phases and elements may have used any of our builds. Put on one zero, their energies agreed within 0.13 meV per atom in nine of ten, but about one magnetic run in fifty ended in another state."}, "notes": ["A learned potential took the relaxation's first steps, and DFT finished it. No distortion of lower symmetry was looked for, except any that an order of spins or orbitals brings, so the crystal may be unstable against one.", "The values with spin–orbit coupling rest on a further run, with no atom moved. All the others leave it out.", "The hull is built from a list of measured and predicted phases of these elements, in the same method. Most of those were relaxed by a learned potential and then loosely by DFT, which in a few left the potential's cell as it was.", "In our tests the cohesive energies of 22 transition metals missed by 0.4 eV per atom on average, and a compound carries its elements' errors in proportion.", "The states at the Fermi level are averaged over about 0.1 eV.", "A label such as Al1 counts that element's sites, in the structure's order.", "Our list of phases has no other structure of this formula, so none was compared."], "structure": {"cell": {"a": 3.359, "b": 12.356, "c": 7.141}, "sites": [["Sc", "2a", 0, 0, 0], ["Hf", "4d", 0, 0.2012, 0.3957], ["Ni", "2a", 0, 0, 0.5895], ["Ir", "4e", 0.5, 0.1696, 0.0988], ["Al", "2b", 0.5, 0, 0.343], ["Al", "4e", 0.5, 0.123, 0.7222]], "relaxed_in": "r²SCAN", "before_relaxation": {"source": "a calculated one from the Open Quantum Materials Database", "space_group": "Amm2", "cell": {"a": 3.468, "b": 12.297, "c": 7.075}, "sites": [["Sc", "2a", 0, 0, 0], ["Hf", "4d", 0, 0.2025, 0.3929], ["Ni", "2a", 0, 0, 0.5893], ["Ir", "4e", 0.5, 0.1697, 0.0971], ["Al", "2b", 0.5, 0, 0.3436], ["Al", "4e", 0.5, 0.1228, 0.72]]}}, "values": {"formation_energy_eV_per_atom": -0.898, "energy_above_hull_meV_per_atom": 28, "cohesive_energy_eV_per_atom": 6.06, "band_gap_eV": 0.0, "states_at_fermi_level_per_eV_per_atom": 0.49, "unenhanced_sommerfeld_coefficient_mJ_per_K2_per_mol_of_atoms": 1.16, "density_g_per_cm3": 10.38, "volume_Å3_per_atom": 16.47, "magnetic_order": "none", "formation_energy_with_spin_orbit_eV_per_atom": -0.898, "band_gap_with_spin_orbit_eV": 0.0, "states_at_fermi_level_with_spin_orbit_per_eV_per_atom": 0.53, "dimensions_of_bonding": 3, "is_polar": true, "nearest_neighbours_Å": {"Ni–Al": 2.43, "Ir–Al": 2.71, "Hf–Ir": 2.73, "Sc–Ir": 2.78}, "neighbours": {"Sc": "4 Ir at 2.78 Å, 1 Ni at 2.93 Å, 6 Al (2 at 2.97 and 4 at 3.01 Å) and 2 Sc at 3.36 Å", "Hf": "4 Ir at 2.73 Å, 1 Ni at 2.84 Å, 6 Al (2 at 3.01, 2 at 3.02 and 2 at 3.03 Å) and 2 Hf at 3.36 Å", "Ni": "6 Al (2 at 2.43 and 4 at 2.46 Å), 2 Hf at 2.84 Å and 1 Sc at 2.93 Å", "Ir": "3 Al (1 at 2.71, 1 at 2.73 and 1 at 2.75 Å), 4 Hf at 2.73 Å and 2 Sc at 2.78 Å", "Al1": "2 Ni at 2.43 Å (87° apart), 2 Ir at 2.73 Å, 2 Sc at 2.97 Å and 4 Hf at 3.02 Å", "Al2": "2 Ni at 2.46 Å (86° apart), 2 Ir at 2.71 and 2.75 Å, 2 Sc at 3.01 Å, 4 Hf (2 at 3.01 and 2 at 3.03 Å) and 2 Al at 3.04 and 3.11 Å"}, "shortest_distances_of_other_pairs_Å": {"Ni–Ni": 3.36, "Ir–Ir": 3.36, "Sc–Hf": 3.76}, "lowest_mixture_of_other_formulas": [{"formula": "Hf3NiIr2Al3", "space_group": "P-62m", "share_of_atoms": 0.558, "formation_energy_eV_per_atom": -0.905, "structure_is_from": "OQMD"}, {"formula": "Sc6Ir5Al7", "space_group": "P6_3/mcm", "share_of_atoms": 0.308, "formation_energy_eV_per_atom": -1.045, "structure_is_from": "OQMD"}, {"formula": "Ni2HfAl", "space_group": "P6_3/mmc", "share_of_atoms": 0.086, "formation_energy_eV_per_atom": -0.653, "structure_is_from": "Alexandria"}, {"formula": "Sc2Hf2Ir3", "space_group": "R-3m", "share_of_atoms": 0.03, "formation_energy_eV_per_atom": -1.031, "structure_is_from": "Alexandria"}, {"formula": "HfNiAl", "space_group": "P-62m", "share_of_atoms": 0.019, "formation_energy_eV_per_atom": -0.674, "structure_is_from": "the Materials Project"}], "energy_above_that_mixture_meV_per_atom": 28}, "notes_on_the_results": {"notes": ["The formation energy is relative to hcp Sc (ferromagnetic in r²SCAN, unlike the real metal; the moments lower that metal by about 40 meV per Sc atom), hcp Hf, ferromagnetic fcc Ni, fcc Ir and fcc Al.", "No lower state came from starting with parallel spins."]}, "run_times": {"relaxation_and_ground_state": ["The learned potential PET-OMat, first guess at the structure, which DFT may not use (9 atoms): 7 s on 4 vCPUs (Intel Xeon).", "r²SCAN single point, 5 runs (9 atoms): from 16 s (224 k-points, light settings) to 30 s (600 k-points) on 4 vCPUs (AMD EPYC), summing to 2.0 min.", "r²SCAN relaxation, 2 runs (9 atoms): 19 s (240 k-points, 10 steps) and 20 s (600 k-points, 5 steps) on 16 vCPUs (AMD EPYC).", "r²SCAN single point with band energies (9 atoms, 288 k-points, bands at 256 k-points): 17 s on 16 vCPUs (AMD EPYC).", "r²SCAN single point with density of states (9 atoms, 144 k-points, 1,152-point k-mesh for the density of states): 14 s on 16 vCPUs (AMD EPYC).", "r²SCAN+SOC single point with density of states (9 atoms, 144 k-points, 1,152-point k-mesh for the density of states): 40 s on 16 vCPUs (AMD EPYC).", "Together these used 38 vCPU-minutes."]}}